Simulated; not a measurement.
{"formula": "NaSe2", "space_group": "I-42d", "property": "band gap under pressure", "method": {"name": "r²SCAN+rVV10, from cells of slightly less and more volume with the shape and atoms relaxed, at 0 K", "program": "dft", "known_error": "In our tests of r²SCAN on nine mostly stiff crystals without moments, the gap's dE/d ln V was on average 1.0 eV from the measured one and its dE/dP 7 meV per GPa, though a soft crystal's error per GPa can be many times that."}, "notes": ["The remaining notes are on the crystal's structure and ground state.", "The gap in r²SCAN+rVV10 is typically 20 to 30% too narrow, by our tests."], "caution": "Some of these results are doubtful; see the notes after them.", "values": {"gap_slope_with_pressure_meV_per_GPa": -21.9, "gap_slope_with_log_volume_eV": 0.5, "least_direct_gap_slope_with_log_volume_eV": 0.43, "hydrostatic_bulk_modulus_GPa": 23.0}, "structure": {"cell": {"a": 10.165, "c": 11.973}, "sites": [["Na", "8c", 0, 0, 0.193], ["Na", "8d", 0.2513, 0.25, 0.125], ["Se", "16e", 0.0186, 0.2292, 0.9551], ["Se", "16e", 0.1204, 0.64, 0.6572]], "relaxed_in": "r²SCAN+rVV10", "starting_structure": "a measured one from the Crystallography Open Database"}, "ground_state": {"method": "r²SCAN+rVV10", "program": "dft", "energy_above_hull_meV_per_atom": 1, "band_gap_eV": 1.48, "magnetic_order": "none"}, "notes_on_the_results": {"notes": ["With 2% less and more volume (steps of 0.02 in ln V), and the shape and atoms relaxed, the pressure changes by +0.49 and −0.43 GPa, which is a bulk modulus of 23.0 GPa. Each 1% of volume changes a by 0.32% and c by 0.35%.", "The r²SCAN+rVV10 gap changes by −9 meV when squeezed and by +11 meV when stretched, so dE/d ln V is 0.50 eV and dE/dP is −21.9 meV per GPa.", "The least direct gap changes by −8 meV when squeezed and by +9 meV when stretched, so its dE/d ln V is 0.43 eV and its dE/dP is −18.6 meV per GPa.", "A slope of under 1 eV in the volume is within the method's error, so even its sign is unsure."]}, "run_times": {"this_property": ["r²SCAN+rVV10 relaxation in a fixed cell, 5 runs (24 atoms, 4×4×4 k-mesh): from 17 s (1 step) to 63 s (6 steps) on 16 vCPUs (AMD EPYC), summing to 3.3 min.", "r²SCAN+rVV10 single point with band energies, 3 runs (24 atoms, 16 k-points): from 8 s (bands at 11 k-points) to 20 s (bands at 28 k-points) on 16 vCPUs (AMD EPYC), summing to 44 s.", "Together these used 64 vCPU-minutes."]}}